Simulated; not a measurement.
{"formula": "Cs2AgBiI6", "space_group": "Fm-3m", "property": "effective masses", "method": {"name": "r²SCAN+rVV10 without spin–orbit coupling or phonons, as the bare bands' conductivity masses, averaged over each edge's carriers at 300 K", "program": "The DFT code and BoltzTraP2 26.3.1", "known_error": "Without spin–orbit coupling, masses in compounds of Tl, Pb, Bi, Po or At can be far off, and in our tests on two lead chalcogenides were about four times the measured ones or more."}, "notes": ["The distance to the next band is the least at one k-point, among the states within 0.1 eV of the edge.", "Spin–orbit coupling on its heavy atoms can change the masses markedly.", "The remaining notes are on the crystal's structure and ground state.", "r²SCAN+rVV10 puts Cu's and Ag's filled d levels too high, so such a compound's gap is typically 1 to 2 eV too narrow, and can close.", "With spin–orbit coupling a gap in r²SCAN+rVV10 is usually too narrow, so it needn't be nearer the real one than the gap without."], "structure": {"cell": {"a": 12.014}, "sites": [["Cs", "8c", 0.25, 0.25, 0.25], ["Ag", "4a", 0, 0, 0], ["Bi", "4b", 0.5, 0.5, 0.5], ["I", "24e", 0.2459, 0, 0]], "relaxed_in": "r²SCAN+rVV10", "starting_structure": "a calculated one from the Materials Project"}, "values": {"electron_mass_mₑ": 0.22, "electron_density_of_states_mass_mₑ": 0.56, "effective_density_of_conduction_states_at_300_K_per_cm3": 1e+19, "conduction_bottom_at": "L", "distance_to_the_next_conduction_band_eV": 2.29, "hole_mass_mₑ": 0.38, "hole_density_of_states_mass_mₑ": 1.1, "effective_density_of_valence_states_at_300_K_per_cm3": 2.8e+19, "valence_top_at": "X", "distance_to_the_next_valence_band_eV": 0.38}, "ground_state": {"method": "r²SCAN+rVV10", "program": "dft", "energy_above_hull_meV_per_atom": 14, "magnetic_order": "none"}, "run_times": {"this_property": ["r²SCAN+rVV10 single point with band energies (10 atoms, 3×3×3 k-mesh, bands at 10 k-points): 14 s on 4 vCPUs (Intel Xeon).", "r²SCAN+rVV10 single point with band energies, 5 runs (10 atoms, 3×3×3 k-mesh): from 15 s to 34 s (both of those: bands at 320 k-points) on 16 vCPUs, summing to 2.0 min.", "BoltzTraP2, band interpolation and Boltzmann transport (10 atoms, 3 bands, 395 irreducible k-points): 7 s on 4 vCPUs (AMD EPYC).", "Together these used 33 vCPU-minutes."]}}